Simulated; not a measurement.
{"series": "Capture at the (+1/0) level of interstitials in Hf₀.₅Zr₀.₅O₂ in hafnia's polar orthorhombic form, with Hf and Zr in alternate (001) planes", "what_changes": "the atom that is put in", "about": "These values are gathered from the members' own records, and the series may have further members that aren't given here. A pair of members is compared in the methods that have both. The methods disagree on it if two put it in opposite orders, each by more than any stated margin, and it's otherwise too close to tell if one is within that margin. Signs are counted likewise. A percentage is null where the mean size is within the margin. Agreement between methods doesn't show that they're right.", "quantities": [{"quantity": "the level above the valence band, in eV", "methods_and_checks": ["DFT, in supercells of 120 to 224 sites, with the screened hybrid HSE06, r²SCAN with 1/ε∞ of exact exchange (DD-r²SCAN), the middle-range hybrid HISS and plain r²SCAN. Each has its own band edges and its own curves, along the line between the two charges' minima. A small v is a vacancy. HSE06's levels passed their lab check, missing 55 measured ones, mostly in Si, Ge and GaN, by 0.13 eV on average (10% of the gap), while HISS's and r²SCAN's failed it. HSE06's differences within a host missed by 0.14 eV, nearly their own mean size, its only three in oxides were about 0.4 eV too shallow, and no gate oxide or silicon nitride was checked."], "members": [{"member": "H_i", "note": "0 is never the stable charge.", "HSE06": 5.27, "DD-r²SCAN": 5.66, "HISS": 6.0, "r²SCAN": 4.4}, {"member": "N_i", "note": "Its own record has further notes.", "HSE06": 2.26, "DD-r²SCAN": 2.41, "HISS": 2.74, "r²SCAN": 1.34}, {"member": "O_i", "note": "+1 is never the stable charge. Its own record has further notes.", "HSE06": 0.82, "DD-r²SCAN": 1.13, "HISS": 1.26, "r²SCAN": 0.17}], "agreement": {"margin": 0.03, "all methods": {"on_each_member's_sign": {"agree": 3, "disagree": 0}, "on_each_pair's_order": {"agree": 3, "disagree": 0}}, "DD-r²SCAN against HSE06": {"on_each_member's_sign": {"agree": 3, "disagree": 0}, "on_each_pair's_order": {"agree": 3, "disagree": 0}, "mean_difference": 0.283, "mean_absolute_difference_as_percent_of_the_mean_size": 10.2, "mean_absolute_difference_in_changes_between_members_as_percent_of_their_mean_size": 5.4}, "HISS against HSE06": {"on_each_member's_sign": {"agree": 3, "disagree": 0}, "on_each_pair's_order": {"agree": 3, "disagree": 0}, "mean_difference": 0.55, "mean_absolute_difference_as_percent_of_the_mean_size": 19.8, "mean_absolute_difference_in_changes_between_members_as_percent_of_their_mean_size": 6.5}, "r²SCAN against HSE06": {"on_each_member's_sign": {"agree": 3, "disagree": 0}, "on_each_pair's_order": {"agree": 3, "disagree": 0}, "mean_difference": -0.813, "mean_absolute_difference_as_percent_of_the_mean_size": 29.2, "mean_absolute_difference_in_changes_between_members_as_percent_of_their_mean_size": 6.1}}}, {"quantity": "the mean of the two charges' relaxation energies, in eV", "methods_and_checks": ["DFT, in supercells of 120 to 224 sites, with the screened hybrid HSE06, r²SCAN with 1/ε∞ of exact exchange (DD-r²SCAN), the middle-range hybrid HISS and plain r²SCAN. Each has its own band edges and its own curves, along the line between the two charges' minima. A small v is a vacancy. These missed their lab check: 20 in HSE06, mostly in GaN, were too large by 0.17 eV on average (53% of their mean), as an offset and not a factor, though changes within a host were good to 28%."], "members": [{"member": "H_i", "note": "0 is never the stable charge. HSE06's, DD-r²SCAN's, HISS's and r²SCAN's rest on an extended curve.", "HSE06": 1.06, "DD-r²SCAN": 1.15, "HISS": 1.04}, {"member": "N_i", "note": "Its own record has further notes. HSE06's, DD-r²SCAN's and r²SCAN's rest on an extended curve.", "HSE06": 2.88, "DD-r²SCAN": 3.01, "HISS": 2.93, "r²SCAN": 2.49}, {"member": "O_i", "note": "+1 is never the stable charge. Its own record has further notes. r²SCAN's rests on an extended curve.", "HSE06": 1.19, "DD-r²SCAN": 1.24, "HISS": 1.42, "r²SCAN": 0.87}]}, {"quantity": "the classical barrier to capturing an electron, in eV, where the level is in the gap and the curves give one under 2.5", "methods_and_checks": ["DFT, in supercells of 120 to 224 sites, with the screened hybrid HSE06, r²SCAN with 1/ε∞ of exact exchange (DD-r²SCAN), the middle-range hybrid HISS and plain r²SCAN. Each has its own band edges and its own curves, along the line between the two charges' minima. A small v is a vacancy. These missed their lab check: half of 16 in HSE06 were 0.12 to 2.3 eV where the measured activation energy is under 0.09, so a high one doesn't show that the real capture is slow."], "members": [{"member": "H_i", "note": "0 is never the stable charge. HSE06's, DD-r²SCAN's, HISS's and r²SCAN's rest on an extended curve.", "DD-r²SCAN": 0.03, "HISS": 0.05}, {"member": "N_i", "note": "Its own record has further notes. HSE06's, DD-r²SCAN's, HISS's and r²SCAN's rest on an extended curve.", "HSE06": 0.05, "DD-r²SCAN": 0.01, "HISS": 0.08, "r²SCAN": 0.03}, {"member": "O_i", "note": "+1 is never the stable charge. Its own record has further notes. r²SCAN's rests on an extended curve."}]}, {"quantity": "the classical barrier to capturing a hole, in eV, where the level is in the gap and the curves give one under 2.5", "methods_and_checks": ["DFT, in supercells of 120 to 224 sites, with the screened hybrid HSE06, r²SCAN with 1/ε∞ of exact exchange (DD-r²SCAN), the middle-range hybrid HISS and plain r²SCAN. Each has its own band edges and its own curves, along the line between the two charges' minima. A small v is a vacancy. These missed their lab check: half of 16 in HSE06 were 0.12 to 2.3 eV where the measured activation energy is under 0.09, so a high one doesn't show that the real capture is slow."], "members": [{"member": "H_i", "note": "0 is never the stable charge. HSE06's is over 2.5."}, {"member": "N_i", "note": "Its own record has further notes.", "r²SCAN": 0.0}, {"member": "O_i", "note": "+1 is never the stable charge. Its own record has further notes. HSE06's, DD-r²SCAN's and r²SCAN's rest on an extended curve.", "HSE06": 0.02, "DD-r²SCAN": 0.0, "HISS": 0.0}]}]}